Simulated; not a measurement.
{"fragment": "cyclo[CH(CH2CH3)CH2CH2CH2CH2CH2]", "formula": "C8H16", "face": "Mo(111)", "about": "Part of a network of reactions for the thermal atomic layer deposition of Mo on itself. The slab was cut from the crystal at rev-vdW-DF2's lattice (a = 3.149 Å), and is 9.7 Å thick, with its lowest 50% of atoms held. In rev-vdW-DF2 its surface energy is 8% above that of the lowest face that was tried, (110). In rev-vdW-DF2's tests of this slab with Cl, CO and an adatom, a finer k-mesh than the energies' moved an energy of adsorption by up to 0.03 eV (1.5%), a wider cell (where the site was the same) by 0.010 eV (0.6%), and more held layers by 0.06 eV (3.7%), where the percentages are of those energies' mean size.", "method": "Plane-wave PAW DFT. rev-vdW-DF2 made the structures and vibrations, from starts that learned potentials proposed, and r²SCAN+rVV10, optB88-vdW and RPBE are single points on those structures. optB88-vdW is close kin to rev-vdW-DF2, so their agreement shows little, and RPBE has no dispersion, so it binds large fragments too weakly. A star marks what is adsorbed. Each fragment is alone in its cell on a clean face, where a film that grows is crowded and rough. Energies are electronic, with no zero-point energy unless they say so. The slab is Mo84, with its lowest 42 atoms held, in a cell of 1.20 nm² by 30 Å, with a dipole correction. Its k-mesh is 2×2 shifted for structures and 3×3 shifted for energies, which are extrapolated from a Gaussian smearing of 0.2 eV. Each energy had a search for lower electronic states. rev-vdW-DF2's also tested for a magnet, and the other methods have spin only where it found one. Free molecules and solids were relaxed in rev-vdW-DF2 too, in cells and meshes of their own, and each method has one cutoff for them and the slab. Atoms count as bonded within 1.22 times the sum of their covalent radii plus 0.1 Å, and hollows of different stacking aren't told apart. Wavenumbers are with the slab held still, so by the reduced mass the stretch of a bond to one of its atoms is too low, by up to about half where that atom is much the lighter.", "search": "The learned potential PET-MAD relaxed 112 starts, which were made by docking it at random sites. It then tried 96 changes to the lowest. Another learned potential relaxed 144 more starts. DFT relaxed 5 of the proposed structures.", "known_errors": ["Against 9 binding energies of H, O and small molecules on Ru, Rh and Ir, derived from measurements, the mean absolute error was 0.33 eV (29% of the mean size) in rev-vdW-DF2, 0.49 (43%) in r²SCAN+rVV10, 0.33 (29%) in optB88-vdW and 0.29 (25%) in RPBE. In rev-vdW-DF2, all of them were too strong. RPBE's error is mostly that of NH₃ and two alkanes, which it binds too weakly or not at all. In rev-vdW-DF2, 7 differences between them of over 0.2 eV (0.61 on average) were 25% off, and 100% had the right sign. So rev-vdW-DF2 missed our pass mark (0.2 eV and 25%, with differences under 50% off and 85% right in sign). Trends between faces are barely tested. No measured case had a halogen, a precursor or a large ligand, or was on Mo or a compound.", "A random 75 early fragments were searched again, about three times as hard and from another seed. In rev-vdW-DF2 that found a state over 0.1 eV lower (3% of a mean formation energy) in 6 of them, by at most 0.8 eV. The larger ones among them had had about 50 to 65 starts on PET-MAD, where later ones have 112."], "adsorption_energy_eV": {"reaction": "cyclo[CH(CH2CH3)CH2CH2CH2CH2CH2](g) → cyclo[CH(CH2CH3)CH2CH2CH2CH2CH2]*", "rev-vdW-DF2": -0.75, "r²SCAN+rVV10": -0.94, "optB88-vdW": -0.87, "RPBE": 0.35, "range": "1.29 eV, 177% of their mean size (0.19 eV without RPBE)", "signs": "differ, but only by RPBE's"}, "formation_energy_eV": {"reaction": "8 CH4(g) → cyclo[CH(CH2CH3)CH2CH2CH2CH2CH2]* + 8 H2(g)", "rev-vdW-DF2": 4.25, "r²SCAN+rVV10": 4.76, "optB88-vdW": 4.15, "RPBE": 6.65, "range": "2.50 eV, 50% of their mean size (0.61 eV without RPBE)", "signs": "agree"}, "desorption": {"about": "Whole, by detailed balance with an ideal gas, assuming that every collision sticks with no barrier, on 15 sites a nm². It may react sooner. The adsorbate's atoms vibrate harmonically on a rigid slab, with imaginary modes and those under 50 cm⁻¹ raised to that, which understates the entropy of what is loosely bound.", "°C": [200, 300, 400], "rev-vdW-DF2_zero_point_change_on_adsorbing_eV": -0.05, "free_energy_of_adsorption_at_10_Pa_eV": {"rev-vdW-DF2": [0.46, 0.71, 0.96], "r²SCAN+rVV10": [0.27, 0.52, 0.77], "optB88-vdW": [0.34, 0.59, 0.84]}, "log10_rate_constant_per_s": {"rev-vdW-DF2": [8.8, 10.1, 11.0], "r²SCAN+rVV10": [6.8, 8.5, 9.6], "optB88-vdW": [7.5, 9.1, 10.1], "range": [2.0, 1.6, 1.4]}, "unbound_at_this_structure_or_too_weakly_bound_for_a_rate_in": ["RPBE"]}, "in_rev-vdW-DF2": {"bonded": "H to 1 Mo", "bonds_to_the_slab_Å": {"H20–Mo(s)": [2.16]}, "own_bonds_Å": {"C1–C5": 1.53, "C5–C8": 1.53, "C8–C10": 1.53, "C10–C13": 1.53, "C13–C16": 1.53, "C16–C19": 1.53, "C8–C22": 1.53, "C19–C22": 1.53}, "bader_charge_e": -0.13, "bader_charges_e": {"C1": 0.02, "C5": 0.05, "C8": 0.05, "C10": 0.04, "C13": 0.04, "C16": 0.05, "C19": -0.0, "C22": 0.04}, "work_function_eV": {"clean": 4.27, "with_it": 3.71}, "d_band_centre_of_the_bonded_atoms_when_clean_eV": -0.1, "largest_move_of_a_slab_atom_Å": 0.05, "wavenumbers_cm-1": "24 40 42 46 64 81 102 137 214 236 247 338 369 417 443 459 557 732 772 797 827 852 879 906 911 980 996 1011 1018 1024 1062 1081 1095 1150 1159 1195 1211 1232 1238 1259 1277 1289 1298 1317 1321 1331 1344 1366 1411 1416 1422 1424 1433 1438 1448 1456 2524 2619 2807 2890 2894 2897 2906 2908 2918 2931 2937 2958 2964 2968 2977 3006", "poses_and_their_eV_above_it_on_the_structures_mesh": [["H to 1 Mo", 0.0], ["no bond to the slab", 0.01], ["no bond to the slab", 0.03]], "structure_Å": "C1 0.00 0.00 3.54; H2 0.67 -0.82 3.83; H3 -0.92 -0.09 4.14; H4 -0.28 -0.16 2.49; C5 0.68 1.35 3.73; H6 0.94 1.50 4.80; H7 1.64 1.35 3.18; C8 -0.14 2.55 3.26; H9 -0.40 2.38 2.17; C10 -1.46 2.74 4.01; H11 -1.24 2.86 5.08; H12 -2.08 1.83 3.91; C13 -2.25 3.95 3.51; H14 -2.57 3.76 2.46; H15 -3.18 4.07 4.10; C16 -1.42 5.24 3.54; H17 -1.19 5.51 4.58; H18 -1.99 6.07 3.10; C19 -0.12 5.03 2.77; H20 -0.44 4.75 1.72; H21 0.49 5.96 2.75; C22 0.69 3.84 3.28; H23 1.02 4.04 4.32; H24 1.60 3.71 2.67; Mo(s) 0.27 5.89 0.02"}, "run_times": ["a search for a fragment's poses with the learned potential PET-MAD (108 atoms): 817 s on 16 vCPUs (AMD EPYC).", "relaxations with a learned potential, and not DFT (108 atoms): 27 s on one shared H100.", "rev-vdW-DF2 relaxation of a slab, 6 runs (84 to 108 atoms): 71 to 2,067 s each on 16 vCPUs (AMD EPYC, Intel Xeon).", "rev-vdW-DF2 single point on a slab, with a search for lower electronic states, 3 runs (84 to 108 atoms): 34 to 940 s each on 16 vCPUs (AMD EPYC, Intel Xeon).", "r²SCAN+rVV10 single point on a slab, with a search for lower electronic states, 2 runs (84 to 108 atoms): 323 to 339 s each on 16 vCPUs (AMD EPYC).", "optB88-vdW single point on a slab, with a search for lower electronic states, 2 runs (84 to 108 atoms): 104 to 317 s each on 16 vCPUs (AMD EPYC, Intel Xeon).", "RPBE single point on a slab, with a search for lower electronic states, 2 runs (84 to 108 atoms): 67 to 84 s each on 16 vCPUs (AMD EPYC).", "rev-vdW-DF2 force constants of an adsorbate by finite differences in the DFT code, 4 runs (108 atoms): 949 to 1,600 s each on 16 vCPUs (AMD EPYC, Intel Xeon)."]}